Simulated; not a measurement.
{"formula": "MoP2O7", "space_group": "P2_1/c", "property": "relaxed structure and formation energy", "method": {"name": "r²SCAN+U (U = 2.7 eV on Mo)", "program": "dft", "known_error": "On oxides and halides with a U in our tests, it missed measured formation enthalpies by 0.03 eV per atom and volumes by 1% on average. Its competing phases and elements may have used any of our builds. Put on one zero, their energies agreed within 0.13 meV per atom in nine of ten, but about one magnetic run in fifty ended in another state."}, "notes": ["A learned potential took the relaxation's first steps, and DFT finished it. No distortion of lower symmetry was looked for, except any that an order of spins or orbitals brings, so the crystal may be unstable against one.", "The hull is built from a list of measured and predicted phases of these elements, in the same method. Most of those were relaxed by a learned potential and then loosely by DFT, which in a few left the potential's cell as it was.", "The energies of the metals with a U, and of O₂, F₂ and Cl₂, each have a shift that is fitted to measured formation enthalpies.", "A label such as P1 counts that element's sites, in the structure's order.", "The formation energy is relative to Mo's fitted energy, black P (measured enthalpies usually start from red P or else from white P, which lies higher) and O₂'s fitted energy.", "The gap in r²SCAN+U may be too narrow, but a U on Mo or W can also open a gap in a crystal that is really a metal.", "r²SCAN+U can choose the wrong magnetic order, or give one to a crystal that really has none."], "caution": "Some of these results are doubtful; see the notes after them.", "structure": {"cell": {"a": 7.232, "b": 8.374, "c": 9.535, "beta": 109.72}, "sites": [["Mo", "4e", 0.2267, 0.0056, 0.2512], ["P", "4e", 0.1756, 0.7018, 0.4473], ["P", "4e", 0.4265, 0.2392, 0.5547], ["O", "4e", 0.0448, 0.586, 0.3326], ["O", "4e", 0.139, 0.6257, 0.9014], ["O", "4e", 0.1656, 0.6751, 0.6025], ["O", "4e", 0.2969, 0.1476, 0.0997], ["O", "4e", 0.3223, 0.1809, 0.3963], ["O", "4e", 0.3915, 0.6557, 0.4515], ["O", "4e", 0.4939, 0.6006, 0.8379]], "relaxed_in": "r²SCAN+U (U = 2.7 eV on Mo)", "before_relaxation": {"source": "a calculated one from the Materials Project", "space_group": "P2_1/c", "cell": {"a": 7.203, "b": 8.319, "c": 9.534, "beta": 109.73}, "sites": [["Mo", "4e", 0.2248, 0.0059, 0.2522], ["P", "4e", 0.1761, 0.7027, 0.4498], ["P", "4e", 0.425, 0.2389, 0.554], ["O", "4e", 0.0465, 0.5851, 0.336], ["O", "4e", 0.1372, 0.6247, 0.9019], ["O", "4e", 0.1662, 0.6765, 0.6047], ["O", "4e", 0.3007, 0.1469, 0.104], ["O", "4e", 0.3145, 0.1828, 0.3961], ["O", "4e", 0.393, 0.6577, 0.4552], ["O", "4e", 0.4935, 0.5978, 0.8415]]}}, "values": {"formation_energy_eV_per_atom": -2.344, "energy_above_hull_meV_per_atom": 0, "band_gap_eV": 1.7, "gap_is_direct": false, "least_direct_gap_eV": 1.73, "density_g_per_cm3": 3.3, "volume_Å3_per_atom": 13.59, "magnetic_order": "ferromagnetic", "kind_of_order_is_decided_in_this_method": true, "net_moment_μB_per_formula_unit": 2.0, "dimensions_of_bonding": 3, "is_polar": false, "nearest_neighbours_Å": {"P–O": 1.49, "Mo–O": 1.97}, "neighbours": {"Mo": "6 O at 1.97 to 2.07 Å [MoO₆ octahedron, angles 85 to 96°]", "P1 and P2": "4 O at 1.49 to 1.60 Å", "O1, O2, O3, O4, O5 and O7": "1 P at 1.49 to 1.53 Å and 1 Mo at 1.97 to 2.07 Å (P–O–Mo 130 to 153°)", "O6": "2 P at 1.60 Å (132° apart)"}, "lowest_mixture_of_other_formulas": [{"formula": "Mo2O(PO4)(P2O7)", "space_group": "P2_1/c", "share_of_atoms": 0.567, "formation_energy_eV_per_atom": -2.306, "structure_is_from": "the Materials Project"}, {"formula": "MoP3O9", "space_group": "Cc", "share_of_atoms": 0.433, "formation_energy_eV_per_atom": -2.367, "structure_is_from": "the Materials Project"}], "energy_above_that_mixture_meV_per_atom": -12}, "measured": ["Measured on MoP2O7 (Pa-3): volume 12.53 Å³/atom (diffraction)."], "notes_on_the_results": {"notes": ["Through its 6 O, Mo shares corners with 6 P. Through its 4 O, each P shares corners with 3 Mo and 1 P (P–O–P 132°).", "Another structure of this formula, one from the Materials Project in space group P2_1, lies 1 meV per atom below the crystal, which counts as a tie, and its volume is about 2% larger.", "Another structure of this formula, one from the Materials Project in space group Pa-3, lies 41 meV per atom above the crystal.", "Occupations of the d shells' natural orbitals, out of 1 for each spin, with U = 2.7 eV on Mo: Mo, majority 0.97 × 2, 0.34, 0.30, 0.27 and minority 0.30, 0.29, 0.20, 0.14, 0.13.", "The electrons with a U may settle in several states, and this is the lowest that a search found in this cell.", "The band gap is indirect, from the zone-boundary point k = (0.5, 0, 0) to a point near k = (0.25, 0, −0.42). Both edges of the gap belong to the majority spin. The least direct gap within one spin lies at a point near k = (0.17, 0.2, −0.28). Here k is in the reciprocal axes of the conventional cell."]}, "run_times": {"relaxation_and_ground_state": ["The learned potential PET-MAD, first guess at the structure, which DFT may not use (40 atoms): 16 s on 4 vCPUs (AMD EPYC).", "r²SCAN+U single point, 25 runs: from 8 s (40 atoms, 12 k-points, spin-polarised, light settings) to 90 s (80 atoms, 36 k-points, spin-polarised) on 16 vCPUs, summing to 11 min.", "r²SCAN+U search for the lowest filling of the orbitals, 2 runs (40 atoms, 6 k-points, spin-polarised, light settings): 33 s to 4.5 min each on 4 vCPUs (AMD EPYC).", "r²SCAN+U relaxation (40 atoms, 24 k-points, spin-polarised, 10 steps): 48 s on 16 vCPUs (AMD EPYC).", "r²SCAN+U single point with band energies, 3 runs (40 atoms, 72 k-points, spin-polarised): from 47 s (bands at 21 k-points) to 94 s (bands at 88 k-points) on 16 vCPUs, summing to 3.4 min.", "Together these used 4.3 vCPU-hours."]}}